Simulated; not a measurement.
{"formula": "C8H8Br2CoN2S2", "space_group": "C2/c", "property": "refractive index and optical absorption", "method": {"name": "r²SCAN+rVV10 by independent particles, moved to HSE06's gap, without excitons, local fields, phonons or spin–orbit coupling", "program": "dft", "known_error": "We have no test on magnets, and in our tests on 54 other crystals with direct gaps over 1.2 eV, it missed the refractive index measured below the gap by 3% on average."}, "notes": ["In a magnet one shift for all transitions is crude, and those within an ion's own shell, which colour many such crystals, are missing. Local fields would lower the index and the absorption most for light polarised perpendicular to its chains.", "The onsets share the error of HSE06's gap. In our tests on 44 magnetic insulators of 3d metals, HSE06 missed the measured gap, mostly an edge of absorption, by 0.7 eV on average, and was usually too wide.", "Coordinates of k are in the reciprocal axes of the conventional cell.", "The remaining notes are on the crystal's structure and ground state.", "Without a U, the gap in r²SCAN+rVV10 of a compound with moments on an open d shell can be several times too narrow.", "r²SCAN+rVV10 can choose the wrong magnetic order, or give one to a crystal that really has none."], "structure": {"cell": {"a": 10.464, "b": 15.94, "c": 7.299, "beta": 103.33}, "sites": [["N", "8f", 0.2496, 0.1562, 0.1246], ["H", "4e", 0, 0.3346, 0.25], ["H", "4e", 0, 0.645, 0.25], ["H", "8f", 0.1619, 0.1854, 0.0756], ["H", "8f", 0.1983, 0.4115, 0.4121], ["H", "8f", 0.1872, 0.3159, 0.7649], ["Co", "4e", 0, 0.8788, 0.25], ["C", "4e", 0, 0.4025, 0.25], ["C", "4e", 0, 0.577, 0.25], ["C", "8f", 0.1112, 0.4457, 0.3421], ["C", "8f", 0.1131, 0.4665, 0.8398], ["C", "8f", 0.2346, 0.4215, 0.9284], ["S", "8f", 0.1505, 0.0285, 0.9055], ["Br", "8f", 0.081, 0.2102, 0.5401]], "relaxed_in": "r²SCAN+rVV10", "starting_structure": "a measured one from the Crystallography Open Database"}, "values": {"refractive_index_at_long_wavelengths": 1.94, "electronic_permittivity": 3.78, "refractive_index_at_589_nm": 2.04, "refractive_index_at_589_nm_by_polarisation": {"at 25° from c": 1.77, "along b": 2.01, "at 38° from a": 2.3}, "birefringence_at_long_wavelengths": 0.424, "birefringence_at_589_nm": 0.536, "abbe_number": 10, "onset_of_direct_absorption_at_1_per_μm_eV": 2.97, "onset_above_band_gap_eV": 0.03, "onset_of_direct_absorption_at_10_per_μm_eV": 2.99, "direct_absorption_at_589_nm_per_μm": 0, "efficiency_of_an_ideal_solar_cell_0.5_μm_thick_by_direct_absorption_percent": 4.1}, "ground_state": {"method": "r²SCAN+rVV10", "program": "dft", "energy_above_hull_meV_per_atom": 226, "magnetic_order": "antiferromagnetic"}, "notes_on_the_results": {"notes": ["Every transition is moved up by 1.43 eV, which makes the least direct gap 2.97 eV, as in HSE06. The band gap in HSE06 is 2.95 eV, and without phonons nothing is absorbed between the two.", "The transition across r²SCAN+rVV10's least direct gap, at the zone-boundary point k = (0, 1, 0), is weak: its Kane energy 2|p|²/m is 0.27 eV, as a mean over polarisations. The first transition at that point whose mean Kane energy is 1 eV or more lies 2.19 eV higher. But absorption is strong just above that gap, so the transition across the least direct gap doesn't describe the edge.", "Some polarisation reaches 1 per μm at 2.97 eV, and at 3.39 eV all of them do, a spread of 0.42 eV. The first polarisation lies at 35° from a and the last at 8° from c, 76° apart. In between, the strongest absorption falls back to 0.04 per μm, at 3.22 eV.", "Up to 10 eV, the mean ε₂, smoothed, has peaks of 1.6 at 3.1 eV, 2.8 at 4.4 eV, 3.7 at 5.6 eV and 2.3 at 7.5 eV.", "Sunlight (AM1.5G) offers 2.2 mA/cm² above the band gap of 2.95 eV, of which a film 500 nm thick on a mirror, with no reflection at its front, absorbs 1.7. With only the radiative loss of a perfect absorber with that gap, a film's efficiency would be 4.1%."]}, "run_times": {"this_property": ["HSE06 single point with band energies (46 atoms, 12 k-points, bands at 4 k-points, spin-polarised): 2.6 min on 16 vCPUs (AMD EPYC).", "r²SCAN+rVV10 single point with independent-particle optics, 2 runs (46 atoms, 80 k-points, spin-polarised): 3.0 min (1 k-point for the optics, 74 empty bands) and 38 min (140 empty bands) on 16 vCPUs (AMD EPYC).", "Together these used 12 vCPU-hours."]}}